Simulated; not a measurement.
{"material": "amorphous Hf₆₁La₂₁Lu₁₈ oxide", "family": "amorphous high-κ oxides", "design": {"base": "Hf", "second": "Lu", "second_percent": 18, "third": "La", "third_percent": 21, "fourth": null, "fourth_percent": 0, "nitrogen": 0}, "nominal_atomic_percent": {"Hf": 21.75, "La": 7.49, "Lu": 6.42, "O": 64.35}, "method": "One cell of this glass, which learned potentials quenched from the melt and DFT then relaxed. One cell's values scatter about the glass's. Springs kept the hot anions from pairing. So fast a quench leaves more disorder than a real glass has, and the composition may really crystallise or unmix. VASP then calculated the cells in r²SCAN+rVV10 at one k-point, without spin. A cell counts as relaxed if no force is over 0.15 eV/Å. A learned potential proposes how the ions follow a strain or a field, and directions in which it slides are pinned. That can leave one cell's modulus a fifth too high. The moduli are Voigt's averages, an upper bound. Neighbours are counted within 1.32 times the cation's usual distance to its three nearest anions, and their means are over the cations. The mean bond length averages each kind of bond's median. The formation energy is from the elements' crystals and molecules, whose runs had their own cutoff and k-meshes, with no correction. The electrons' responses are plain r²SCAN's. The spectrum is of independent electrons on a finer mesh, with the empty bands raised by HSE06's shift. Tauc's line is fitted where α is 30,000 to 200,000 per cm, and no gap is given where it ends well below the cells' lowest transitions. The index is at 633 nm, from ε∞ in a finite field, with that spectrum's dispersion.", "check_against_measurements": {"summary": "Against measurements on dense films and bulk glasses of oxides and oxynitrides, this method's mean error, and its root-mean-square error in a change, were: density 1% low and 5% (45 cases); Young's modulus 18% low and 21% (29 cases); index 1% high and 3% (34 cases); dielectric constant κ 3% low and 37% (76 cases); Tauc gap 13% low and 23% (31 cases, and 1 with no value). Over amorphous materials of all sorts, they were 1% high and 2% for 50 bond lengths, and 1% high and 13% for 53 coordination numbers. No formation energy or thermal conductivity was compared.", "properties": {"density": {"bar": "met", "least_change_taken_as_resolved": "12%"}, "Young's modulus": {"bar": "missed, with an error in a change of 21% (23% among films), against a bar of 11% and 64% for predicting no change", "least_change_taken_as_resolved": "26%"}, "refractive index": {"bar": "missed, with an error in a change of 4.1% among films, against a bar of 3.5% and 19% for predicting no change", "least_change_taken_as_resolved": "7%"}, "dielectric constant κ": {"bar": "missed, with an error in a change of 37% (45% among films), against a bar of 15% and 90% for predicting no change", "least_change_taken_as_resolved": "57%"}, "Tauc gap": {"bar": "missed, with an error in a change of 23%, against a bar of 9% and 39% for predicting no change", "least_change_taken_as_resolved": "26%"}, "mean bond length": {"bar": "missed, with an error in a change of 2.7% among films, against a bar of 2% and 22% for predicting no change", "least_change_taken_as_resolved": "4%"}, "mean coordination number": {"bar": "missed, with an error in a change of 13% (15% among films), against a bar of 10% and 69% for predicting no change", "least_change_taken_as_resolved": "17%"}}}, "atoms_in_the_cell": {"Hf": 22, "La": 7, "Lu": 7, "O": 65}, "density_g_per_cm3": 8.865, "youngs_modulus_gpa": 143.789, "mean_coordination": 6.528, "mean_bond_length_angstrom": 2.231, "formation_energy_ev_per_atom": -3.781, "static_dielectric_constant": 21.457, "refractive_index": 2.074, "tauc_gap_ev": 5.441, "bulk_modulus_gpa": 149.749, "shear_modulus_gpa": 53.654, "electronic_dielectric_constant": 4.179, "hse06_gap_between_levels_at_gamma_ev": 5.17, "failures": [], "structure_from_the_learned_potential": {"cubic_cell_side_angstrom": 11.048, "positions_angstrom": {"Hf": [[1.13, 0.2, 9.066], [6.454, 8.099, 5.924], [0.654, 5.041, 2.045], [3.299, 3.013, 0.359], [3.494, 6.639, 1.262], [7.914, 1.639, 8.322], [6.091, 7.218, 9.828], [3.541, 9.705, 3.655], [9.506, 7.208, 4.836], [0.702, 8.315, 1.893], [0.879, 0.342, 1.214], [9.311, 10.371, 3.683], [8.264, 5.252, 7.607], [0.137, 4.357, 5.151], [4.198, 10.564, 0.639], [6.032, 5.198, 4.204], [5.279, 0.139, 5.945], [10.562, 1.382, 6.259], [0.643, 6.547, 7.552], [6.104, 1.4, 2.519], [1.744, 3.198, 7.944], [4.56, 1.829, 8.683]], "La": [[4.551, 5.481, 7.471], [6.586, 8.243, 2.295], [9.383, 7.257, 10.657], [9.208, 9.312, 7.472], [8.609, 0.152, 0.293], [3.142, 2.381, 3.952], [6.853, 3.944, 10.972]], "Lu": [[9.164, 2.663, 2.708], [1.427, 9.688, 6.08], [10.513, 3.413, 9.99], [3.035, 6.263, 4.522], [6.21, 10.087, 8.856], [2.909, 8.333, 9.551], [7.491, 2.61, 5.438]], "O": [[4.907, 6.241, 2.72], [1.963, 6.737, 2.742], [7.605, 8.566, 9.7], [2.67, 8.391, 4.872], [8.086, 7.21, 6.775], [9.956, 5.611, 6.295], [1.964, 9.568, 8.164], [11.037, 2.035, 8.233], [7.937, 0.926, 3.693], [6.16, 1.835, 7.073], [5.46, 9.487, 4.55], [10.548, 7.674, 8.763], [3.275, 0.031, 5.213], [10.972, 0.978, 10.609], [10.955, 10.989, 4.892], [1.642, 5.516, 5.95], [11.032, 10.754, 7.418], [10.407, 3.752, 1.2], [10.427, 8.44, 3.465], [6.18, 10.867, 1.132], [1.771, 9.997, 2.55], [10.994, 8.021, 6.125], [9.788, 2.836, 4.835], [7.384, 6.881, 4.165], [4.855, 9.181, 10.29], [4.297, 6.575, 10.459], [1.421, 4.025, 3.615], [7.049, 6.565, 0.474], [3.709, 3.37, 7.504], [4.791, 3.547, 10.008], [10.198, 0.767, 2.251], [6.325, 1.142, 9.517], [1.804, 3.215, 10.027], [9.054, 5.176, 9.519], [5.537, 7.877, 7.895], [2.086, 1.897, 1.653], [4.225, 8.733, 1.925], [8.569, 2.524, 9.992], [2.09, 7.798, 0.376], [2.181, 10.472, 10.789], [4.998, 6.742, 5.475], [8.659, 0.893, 6.493], [4.553, 10.993, 7.794], [2.526, 1.318, 8.321], [10.738, 9.518, 0.701], [8.362, 9.586, 2.091], [10.375, 5.588, 3.704], [10.813, 6.616, 1.206], [4.182, 0.349, 2.573], [2.529, 6.764, 8.151], [6.55, 5.511, 8.832], [2.554, 4.82, 1.121], [5.522, 1.627, 4.534], [6.737, 9.959, 6.781], [3.993, 1.207, 10.628], [4.88, 2.885, 1.824], [8.464, 10.879, 9.01], [8.462, 9.075, 5.027], [1.17, 2.697, 5.966], [8.577, 3.323, 7.324], [7.606, 2.162, 1.327], [7.268, 3.738, 3.524], [4.218, 4.366, 4.626], [6.749, 4.715, 6.096], [0.441, 4.709, 8.351]]}}, "structure_relaxed_by_dft": {"cubic_cell_side_angstrom": 11.03, "positions_angstrom": {"Hf": [[1.119, 0.215, 9.051], [6.43, 8.077, 5.912], [0.672, 5.052, 2.039], [3.289, 3.017, 0.36], [3.483, 6.649, 1.251], [7.904, 1.64, 8.308], [6.091, 7.205, 9.808], [3.529, 9.68, 3.654], [9.487, 7.191, 4.819], [0.697, 8.323, 1.883], [0.877, 0.361, 1.215], [9.29, 10.353, 3.68], [8.251, 5.237, 7.585], [0.138, 4.349, 5.134], [4.184, 10.558, 0.647], [6.027, 5.186, 4.191], [5.26, 0.119, 5.948], [10.541, 1.372, 6.245], [0.636, 6.533, 7.551], [6.095, 1.396, 2.521], [1.735, 3.204, 7.907], [4.537, 1.836, 8.668]], "La": [[4.529, 5.486, 7.481], [6.554, 8.23, 2.298], [9.354, 7.221, 10.643], [9.185, 9.291, 7.459], [8.596, 0.149, 0.299], [3.142, 2.362, 3.976], [6.827, 3.916, 10.961]], "Lu": [[9.163, 2.68, 2.698], [1.422, 9.66, 6.055], [10.507, 3.396, 9.991], [3.008, 6.187, 4.491], [6.211, 10.092, 8.864], [2.929, 8.343, 9.524], [7.468, 2.593, 5.423]], "O": [[4.891, 6.212, 2.703], [1.945, 6.749, 2.717], [7.616, 8.546, 9.657], [2.665, 8.342, 4.846], [8.076, 7.184, 6.747], [9.951, 5.589, 6.286], [1.963, 9.576, 8.144], [11.018, 2.03, 8.204], [7.912, 0.916, 3.692], [6.135, 1.822, 7.072], [5.443, 9.456, 4.541], [10.53, 7.675, 8.751], [3.259, 0.022, 5.214], [10.949, 1.007, 10.595], [10.938, 10.955, 4.878], [1.651, 5.459, 5.995], [11.009, 10.735, 7.402], [10.416, 3.744, 1.208], [10.408, 8.427, 3.46], [6.172, 10.843, 1.146], [1.768, 10.0, 2.545], [10.975, 7.983, 6.106], [9.777, 2.826, 4.823], [7.374, 6.866, 4.152], [4.876, 9.167, 10.303], [4.293, 6.57, 10.435], [1.496, 4.112, 3.639], [7.045, 6.562, 0.472], [3.701, 3.37, 7.488], [4.762, 3.565, 9.979], [10.182, 0.764, 2.266], [6.314, 1.169, 9.519], [1.806, 3.178, 10.001], [9.03, 5.159, 9.507], [5.515, 7.861, 7.88], [2.08, 1.917, 1.675], [4.2, 8.711, 1.925], [8.545, 2.523, 9.978], [2.088, 7.825, 0.369], [2.179, 10.49, 10.774], [4.978, 6.718, 5.456], [8.639, 0.878, 6.475], [4.538, 10.966, 7.792], [2.514, 1.327, 8.294], [10.716, 9.531, 0.689], [8.35, 9.547, 2.09], [10.353, 5.568, 3.688], [10.805, 6.616, 1.2], [4.172, 0.35, 2.575], [2.518, 6.756, 8.15], [6.541, 5.498, 8.807], [2.542, 4.831, 1.09], [5.51, 1.608, 4.538], [6.719, 9.929, 6.775], [3.991, 1.21, 10.609], [4.887, 2.888, 1.798], [8.464, 10.872, 8.998], [8.447, 9.058, 5.028], [1.168, 2.676, 5.932], [8.573, 3.309, 7.306], [7.603, 2.144, 1.328], [7.249, 3.722, 3.498], [4.237, 4.327, 4.626], [6.761, 4.711, 6.077], [0.44, 4.705, 8.368]]}}, "run_times": ["melt and quench on the learned potential PET-MAD-S 1.6 (with VASP's single points, to correct its pressure), 6 runs (101 atoms): 7,529 to 10,247 s each on 4 vCPUs (AMD EPYC).", "r²SCAN+rVV10 relaxation in VASP, 6 runs (101 atoms): 1,767 to 10,335 s each on 16 vCPUs (AMD EPYC, Intel Xeon).", "r²SCAN response to a field in VASP, 4 runs (101 atoms): 3,349 to 4,864 s each on 16 vCPUs (AMD EPYC).", "r²SCAN+rVV10 force constants in VASP, 4 runs (101 atoms): 1,412 to 4,307 s each on 16 vCPUs (AMD EPYC).", "r²SCAN+rVV10 elastic constants in VASP, 6 runs (101 atoms): 1,940 to 11,593 s each on 16 vCPUs (AMD EPYC).", "HSE06 levels in VASP, 4 runs (101 atoms): 502 to 1,050 s each on 16 vCPUs (AMD EPYC).", "r²SCAN optical spectrum in VASP, 4 runs (101 atoms): 951 to 1,611 s each on 16 vCPUs (AMD EPYC, Intel Xeon)."]}